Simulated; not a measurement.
{"property": "capture of carriers at a defect's level", "host": "wurtzite AlN", "formula": "AlN", "space_group": "P6_3mc", "defect": "an interstitial H next to an interstitial N", "symbol": "H_i–N_i", "level": "(+1/0)", "series": ["Capture at the levels of H_i–N_i in wurtzite AlN", "Capture at the (+1/0) level of H_i in wurtzite AlN, alone and with a neighbouring defect", "Capture at the (+1/0) level of N_i in wurtzite AlN, alone and with a neighbouring defect"], "method": "Every value is calculated by DFT, and not measured, in our plane-wave PAW DFT code. Each is under its method's name: the screened hybrid HSE06; DD-r²SCAN, which is r²SCAN with a share of 1/ε∞ = 0.236 of unscreened exact exchange; the middle-range hybrid HISS; or plain r²SCAN, whose gap is too narrow. The cell has 160 sites, on r²SCAN's lattice, with one mean-value k-point and smooth cutoffs centred on 480 eV (HSE06 and HISS) and 510 eV (DD-r²SCAN and r²SCAN). Each charge's start came from a search of many sites, shapes and spins in r²SCAN and HSE06, on an earlier build. HSE06 relaxed those starts. To find two states that a downhill path joins, one charge's structure is then given the other charge and relaxed. Each method relaxed both states at those spins, and followed each along the line through the minima, with closed shells kept unpolarised. Lower electronic states were searched for at both minima's structures, and not at the other points. The points take a looser SCF tolerance than the default, which moved a test's energy by under 0.2 meV. Where the carrier leaves its orbital on the defect, the difference of the two curves is extended as a straight line. Levels have Kumagai and Oba's correction (Phys. Rev. B 89, 195205), and count from that method's own band edges. The ions beyond the cell are added, as a second vibration that a point charge displaces, to the relaxation energies, Huang–Rhys factors, light, barriers and cross-sections. Cross-sections follow Alkauskas, Yan and Van de Walle (Phys. Rev. B 90, 075202), on each method's anharmonic curves. All take HSE06's electron–phonon coupling with the bands within 26 meV of the edge, uncorrected for the cell's charge, and a point charge's Sommerfeld factor at HSE06's harmonic mean mass. That analysis is by our own code. There is no spin–orbit coupling, dispersion term, vibrational entropy or narrowing of the gap by vibrations.", "lab_check": {"result": "This kind missed most of the marks that were set before it was compared with measurements. Only its levels passed. The figures are HSE06's, mostly for Si, Ge and GaN, and no gate oxide or silicon nitride was checked.", "levels": "Passed in HSE06 and DD-r²SCAN, and missed in the other two. 55 of 57 were found, and missed by 0.13 eV on average (10% of the gap), and by up to 0.67. DD-r²SCAN's missed by 0.13, HISS's by 0.18 and r²SCAN's by 0.28. Differences within a host missed by 0.14 eV, which is 90% of their mean size, though those over 0.2 eV had the right sign in 93% of pairs. The only three in oxides (Ga₂O₃ and ZnO) were all about 0.4 eV too shallow (34 to 71% of their depth). HSE06's gaps of GaN and AlN are 8% too narrow, and the other hybrids' 5 to 16% too wide. Oxides' gaps may be further off.", "relaxation_energies": "Missed. 20 were too large by 0.17 eV on average (53% of the measured mean), as an offset and not a factor, and the other hybrids' were larger still. In GaN about 0.07 eV of that comes from how the measured ones are defined. Changes within a host were good to 28%, and those over 0.1 eV had the right sign in 96% of pairs. Ten phonon energies were 37% too low, largely as they leave out the ions beyond the cell.", "light": "Missed. All 16 energies were too low, by 0.45 eV on average (17%; DD-r²SCAN's missed by 12% and HISS's by 11%) and by up to 1.3 in ZnO, though changes over 0.2 eV within a host all had the right sign. Ten widths in GaN were within 11% on average, but their order was unreliable.", "cross_sections": "Missed badly. 30 of 44 got a value. The 16 that release under three times their relaxation energy were off by a median factor of 10, and by up to 10⁵. The other 14 were off by a median factor of about 6,000, and by up to 10¹⁰ or more, nearly all too low, as were all 7 at attractive centres.", "barriers": "Missed. The cross-sections' own had a value for only 11, which missed by 0.02 eV on average, or as much as their size. Of the 16 classical barriers on the curves, 8 were under 0.1 eV, and the rest were 0.12 to 2.3 eV. So a high barrier or a small cross-section here doesn't show that the real capture is slow."}, "known_error": "A random sample, of 69 levels of 25 defects, was repeated in HSE06 in a cell about twice as large, at one k-point. In gaps over 2 eV the levels moved by 0.3% of the gap on average, the relaxation energies by 1.5% of their mean and the barriers by 5% of theirs. In narrower gaps those were 1.3%, 7% and 27%, the last mostly in a few cases. Cross-sections typically moved under twofold, but at worst by over 10⁵ (in Ge). By the later, fuller set of those repeats, about one in nine distances between the minima, and one in seven Huang–Rhys factors, moved by 10% or more. Searching 26 crossings in all coordinates changed their barriers by about 20% of their mean, and lowered 5 by over 0.1 eV. In a small cell, VASP's HSE06 repeated 172 sums of the two relaxation energies to 0.3% of their mean in the wider gaps, and to 0.5% in the narrower. In one more it ended in another electronic state, and was 55% higher. A barrier that rests on an extended curve is rough. Searching 61 defects again, with three times the random moves, found a lower state at 7 of their 183 stable charges (4%).", "definitions": "Q is the mass-weighted distance along the straight line from the higher charge's minimum (x = 0) to the lower's (x = 1). A charge's relaxation energy is its energy at the other's structure above its own minimum. Its phonon energy is from the cell's curvature along Q about that minimum, and its Huang–Rhys factor counts the phonons in its relaxation. A barrier on the curves is the least classical energy at which the two states meet, with the carrier at its band's edge. Tunnelling or a crossing off the line can make a real activation energy far lower, and a repulsive centre's field adds to it. Marcus's is (released − λ)²/4λ, for the mean relaxation energy λ, where the two are within twofold. A capture is inverted if it releases more than the final charge's relaxation energy. Light's energies are vertical ones, between the level and that band's edge. They're given where they lie in the gap and both charges keep the carrier on the defect, and don't show that it glows. A width is at half height, for a Gaussian. It takes one vibration along the line for all those in the cell, and so is narrower than they would give wherever soft and stiff ones both take part. A cross-section is for direct capture by many phonons alone, into one final structure, and is the coefficient over √(3kT/m), with the density-of-states mass. It leaves out capture through excited or hydrogen-like states, other vibrations, Auger capture and light, so a real one can be far larger. The carrier is taken to be in its band, though many oxides trap holes by themselves. A host's atom between the sites, with an empty site beside it, has sometimes just swung aside by about 1 Å, with its bonds whole. A small v is a vacancy.", "band_gap_eV": {"HSE06": 5.59, "DD-r²SCAN": 6.65, "HISS": 6.62, "r²SCAN": 4.91}, "level_above_valence_band_eV": {"HSE06": 1.9, "DD-r²SCAN": 2.43, "HISS": 2.37, "r²SCAN": 1.37}, "distance_between_the_minima_u½Å": {"HSE06": 2.59, "DD-r²SCAN": 2.61, "HISS": 2.52, "r²SCAN": 2.64}, "longest_move_of_an_atom_Å": {"HSE06": 0.41, "DD-r²SCAN": 0.42, "HISS": 0.41, "r²SCAN": 0.42}, "part_of_each_relaxation_energy_from_ions_beyond_the_cell_eV": 0.2, "states": [{"charge": 1, "net_spin_μB": 1, "structure_in_HSE06": "One H lies between the sites, with 1 N at 1.03 Å. One N lies 0.72 Å from a 4-fold site of N, with 1 H at 1.03 Å, 1 N at 1.34 Å and 2 Al at 1.90 to 1.93 Å. Those two atoms are 1.03 Å apart. Of the host's other atoms, these have drawn apart: Al–N from 1.90 to 2.72 Å and N–Al from 1.89 to 2.65 Å.", "relaxation_energy_eV": {"HSE06": 1.39, "DD-r²SCAN": 1.51, "HISS": 1.55, "r²SCAN": 1.27}, "phonon_energy_meV": {"HSE06": 40, "DD-r²SCAN": 42, "HISS": 43, "r²SCAN": 39}, "Huang_Rhys_factor": {"HSE06": 31.0, "DD-r²SCAN": 33.0, "HISS": 33.0, "r²SCAN": 29.0}}, {"charge": 0, "net_spin_μB": 0, "structure_in_HSE06": "One H lies between the sites, with 1 N at 1.02 Å. One N lies 0.84 Å from a 4-fold site of N, with 1 H at 1.02 Å, 1 N at 1.44 Å and 2 Al at 1.82 to 1.87 Å. Those two atoms are 1.02 Å apart. Of the host's other atoms, these have drawn apart: Al–N from 1.90 to 2.98 Å.", "relaxation_energy_eV": {"HSE06": 1.2, "DD-r²SCAN": 1.24, "HISS": 1.25, "r²SCAN": 1.17}, "phonon_energy_meV": {"HSE06": 48, "DD-r²SCAN": 49, "HISS": 50, "r²SCAN": 47}, "Huang_Rhys_factor": {"HSE06": 22.0, "DD-r²SCAN": 23.0, "HISS": 23.0, "r²SCAN": 22.0}}], "electron_capture": {"reaction": "H_i–N_i(+1) + e⁻ → H_i–N_i(0)", "centre": "attractive", "energy_released_eV": {"HSE06": 3.69, "DD-r²SCAN": 4.21, "HISS": 4.25, "r²SCAN": 3.53}, "barrier_on_the_curves_eV": {"HSE06": "not found, as the level stops moving", "DD-r²SCAN": "not found, as the level stops moving", "HISS": "not found, as the level stops moving", "r²SCAN": "not found, as the level stops moving"}, "Marcus's_barrier_eV": {"HSE06": 1.11, "DD-r²SCAN": 1.47, "HISS": 1.45, "r²SCAN": 1.1}, "emitted_light_eV": {"HSE06": 2.49, "DD-r²SCAN": 2.97, "HISS": 3.01, "r²SCAN": 2.37}, "its_width_at_0_K_eV": {"HSE06": 0.46, "DD-r²SCAN": 0.46, "HISS": 0.47, "r²SCAN": 0.45}, "absorbed_light_that_frees_the_carrier_eV": {"HSE06": 5.08, "DD-r²SCAN": 5.72, "HISS": 5.8, "r²SCAN": 4.8}, "no_cross_section": "The curves give none."}, "hole_capture": {"reaction": "H_i–N_i(0) + h⁺ → H_i–N_i(+1)", "centre": "neutral", "energy_released_eV": {"HSE06": 1.9, "DD-r²SCAN": 2.43, "HISS": 2.37, "r²SCAN": 1.37}, "barrier_rests_on_an_extended_curve_in": "HSE06, DD-r²SCAN, HISS and r²SCAN", "barrier_on_the_curves_eV": {"HSE06": 0.08, "r²SCAN": 0.0}, "Marcus's_barrier_eV": {"HSE06": 0.07, "DD-r²SCAN": 0.2, "HISS": 0.17, "r²SCAN": 0.0}, "emitted_light_eV": {"HSE06": 0.52, "DD-r²SCAN": 0.93, "HISS": 0.81, "r²SCAN": 0.1}, "its_width_at_0_K_eV": {"DD-r²SCAN": 0.6, "HISS": 0.63}, "absorbed_light_that_frees_the_carrier_eV": {"HSE06": 3.1, "DD-r²SCAN": 3.68, "HISS": 3.61, "r²SCAN": 2.54}, "direct_multiphonon_cross_section_at_300_K_cm²": {"HSE06": 1.1e-15, "DD-r²SCAN": 6.4e-17, "HISS": 2.1e-16, "r²SCAN": 6.2e-15}, "its_range_among_the_hybrids_in_decades": 1.2, "in_HSE06": {"coupling_eV_per_u½Å": 0.019, "coupling_taken_at": "H_i–N_i(+1)", "Sommerfeld_factor_at_300_K": 1.0, "coefficient_at_300_K_cm³_per_s": 1.1e-08, "cross_section_cm²": {"150 K": 1.3e-15, "450 K": 1.2e-15}, "its_activation_energy_near_300_K_eV": 0.0}}, "agreement_between_methods": {"the_level_lies": {"in the gap's lower half": "HSE06, DD-r²SCAN, HISS and r²SCAN"}, "the_electron's_capture_is": {"inverted": "HSE06, DD-r²SCAN, HISS and r²SCAN"}, "the_hole's_capture_is": {"inverted": "HSE06, DD-r²SCAN, HISS and r²SCAN"}, "range_of_λ_among_the_hybrids_as_percent_of_its_mean": 8}, "atoms_in_HSE06": {"orbital_that_takes_the_carrier": "By Löwdin's projections at x = 0.5 and one k-point, which can make like atoms differ, it has 53% on N2 (mostly p) and 20% on N1 (mostly p), and 2% on the half of the atoms that is furthest from the defect.", "bonds_and_near_distances_that_change_most_Å_from_+1_to_0": ["N2–Al1 2.653 → 2.101", "Al2–N1 1.929 → 1.817", "N2–N1 1.339 → 1.445", "Al5–N7 1.900 → 1.956", "Al1–N4 1.858 → 1.914", "N5–Al1 1.828 → 1.877"], "columns": "atom | place at x = 0, in Å from the defect's middle | move to x = 1, in Å | moments at x = 0 and 1, in μB | Bader charges likewise", "nearest_atoms": ["H1 | -0.51 0.07 -0.06 | 0.04 0.01 -0.16 | 0.01 0.00 | 0.34 0.30", "N1 | 0.51 -0.07 0.06 | 0.03 0.01 -0.18 | 0.19 0.00 | -1.12 -1.26", "N2 | 0.68 -1.14 0.85 | 0.02 0.33 0.25 | 0.54 0.00 | -1.07 -1.63", "Al1 | 0.73 1.50 1.11 | 0.00 -0.21 0.04 | 0.03 0.00 | 2.48 2.50", "Al2 | 0.73 -0.51 -1.80 | 0.00 -0.04 -0.06 | 0.03 0.00 | 2.49 2.49", "N3 | -2.36 -0.61 0.51 | 0.01 0.00 0.00 | 0.00 0.00 | -2.46 -2.46", "N4 | -0.88 2.18 0.48 | 0.02 -0.03 0.04 | 0.01 0.00 | -2.46 -2.47", "Al3 | -1.04 -1.73 1.25 | 0.10 0.10 0.01 | 0.02 0.00 | 2.48 2.48", "Al4 | -2.40 -0.61 -1.42 | 0.01 -0.01 0.00 | 0.00 0.00 | 2.48 2.48", "N5 | 2.31 2.17 0.48 | -0.03 -0.05 0.03 | 0.00 0.00 | -2.48 -2.48", "N6 | 0.71 1.19 2.95 | 0.00 0.07 0.09 | 0.00 0.00 | -2.47 -2.49", "Al5 | 0.70 -0.62 3.57 | 0.00 0.03 -0.07 | 0.01 0.00 | 2.49 2.49", "N7 | 0.70 -0.59 5.47 | 0.00 0.00 -0.01 | 0.00 0.00 | -2.48 -2.48"]}, "curves_in_HSE06": {"columns": "x | Q in u½Å | the cell's energy in eV above its own minimum, of H_i–N_i(+1) | of H_i–N_i(0). Brackets mark a point that the curve leaves out, as one charge's electrons are changing their state there or before it, and a dash one that wasn't obtained.", "points": ["-1.26 | -3.26 | 2.600 | (4.091)", "-0.95 | -2.47 | 1.418 | 2.932", "-0.66 | -1.69 | 0.629 | 2.114", "-0.34 | -0.88 | 0.158 | 1.503", "0.00 | 0.00 | 0.000 | 0.996", "0.25 | 0.65 | 0.076 | 0.658", "0.50 | 1.29 | 0.300 | 0.344", "0.75 | 1.94 | 0.671 | 0.101", "1.00 | 2.59 | 1.187 | 0.000", "1.31 | 3.38 | (2.003) | 0.206", "1.51 | 3.91 | (2.661) | 0.637", "1.72 | 4.46 | – | 1.445", "1.92 | 4.98 | – | 2.657"]}, "host_crystal": {"primitive_cell_Å": ["3.1071 0.0000 0.0000", "-1.5536 2.6908 0.0000", "0.0000 0.0000 4.9789"], "supercell_matrix": [[-4, 0, 0], [1, -2, 2], [2, 5, 0]], "nearest_image_Å": 12.4, "means_over_directions_in_r²SCAN": {"optical_permittivity": 4.24, "static_permittivity": 8.23, "mean_longitudinal_optical_phonon_meV": 113}, "masses_of_one_band_and_valley_in_HSE06": {"electron": {"density_of_states": 0.3, "harmonic_mean": 0.3}, "hole": {"density_of_states": 1.6, "harmonic_mean": 0.64}}}, "notes_on_the_results": {"notes_with_values_in_HSE06_unless_they_name_another_method": ["In HSE06, DD-r²SCAN, HISS and r²SCAN the level stops moving along the line before it reaches the conduction band. An excited state, which an extended curve may follow, or other motions could still take it there, so this doesn't show that electrons are captured slowly."]}, "run_times": ["HSE06 relaxation and search for lower electronic states in our DFT code, 3 runs (162 atoms): 17 to 19 s each on one H100.", "HSE06 in our DFT code: both charges' relaxations, the points of both curves, and the searches for lower electronic states (162 atoms): 160 s on one H100.", "HSE06 relaxation of the perfect supercell, and band edges in the primitive cell, in our DFT code (160 atoms): 16 s on one H200.", "HSE06 electron–phonon couplings with the band edges in our DFT code (162 atoms): 79 s on one H100.", "DD-r²SCAN in our DFT code: both charges' relaxations, the points of both curves, and the searches for lower electronic states (162 atoms): 220 s on one H100.", "DD-r²SCAN relaxation of the perfect supercell, and band edges in the primitive cell, in our DFT code (160 atoms): 17 s on one H200.", "HISS in our DFT code: both charges' relaxations, the points of both curves, and the searches for lower electronic states (162 atoms): 160 s on one H100.", "HISS relaxation of the perfect supercell, and band edges in the primitive cell, in our DFT code (160 atoms): 34 s on one H200.", "r²SCAN in our DFT code: both charges' relaxations, the points of both curves, and the searches for lower electronic states (162 atoms): 350 s on 32 vCPUs (Intel Xeon 6975P-C).", "r²SCAN relaxation of the perfect supercell, and band edges in the primitive cell, in our DFT code (160 atoms): 12 s on one H200."]}